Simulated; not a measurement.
{"series": "Guests making the same hops into vacancies of amorphous WN, in which only the guest changes", "guest": "K", "host": "amorphous WN", "what": "One K atom on a site of W, hopping into a vacancy of that site's element beside it. A real glass needn't diffuse by vacancies, which can close up, above all when it's warm.", "method": "Plane-wave PAW DFT in our DFT code, in neutral cells at the host's own lattice, with a Gaussian smearing of 0.1 eV and no vibrational terms. r²SCAN relaxed the atoms to about 0.025 eV/Å, and ran climbing-image elastic bands to 0.06, at the one k-point (¼, ¼, ¼) and without the program's default test that a top has only one unstable direction. Its energies are single points with a search for lower electronic states, on a shifted 2×2×2 mesh, with a smooth cutoff centred on 510 eV, and are extrapolated to no smearing. PBEsol and RPBE have the same structures, scaled to the host's volume in that functional, with no relaxation or search of their own, so a very low barrier can come out negative. They start from r²SCAN's state, or for a foreign guest from V to Ni afresh, with a moment on it.", "search": "The learned potential PET-MAD-S 1.6 tried 24 random vacancies, each with up to three of its nearest like atoms. 24 stayed open at both ends of a hop with a barrier, and each took its easiest such hop. r²SCAN ran 12 of them for the host's own atom, and these are among those that it confirmed. So they aren't a fair sample of all its sites, and probably favour that atom over a guest. A guest starts from that atom's band. The potential also relaxed three bowed paths for it, and r²SCAN ran the lowest that went another way, if that was about as low. Other neighbours' hops, and the vacancy's way back round the guest, weren't tried.", "definitions": "The substitution energy is that of exchanging a host atom for the guest, with both elements as reservoirs. It and the binding count from any lower state to which the host relaxed once its atom was put back (host_settled_by_eV). A vacancy's formation energy is against its own element too. The binding is positive where the guest makes the vacancy cheaper to form. The barrier is the path's top over its start. The activation over the host's own atom is the guest's barrier, less that atom's on the same hop and less the binding. An element's reference is its crystal, relaxed in each functional: body-centred cubic K; body-centred cubic W. A rate is (kT/h) exp(−barrier/kT), with that prefactor assumed, for a guest that is already at the start. It ignores the hop back, and so is no rate of diffusion. Neighbours lie within 0.45 Å of the sum of the two covalent radii. Charges and volumes are Bader's, and are null where the program warned of unstable basins at or beside the guest, and for Be, whose charges proved erratic. Moments are Hirshfeld's, and in a host that is otherwise no magnet a small one on the cell alone may be an artefact. atoms_near lists those within 3.6 Å of the guest, by their x, y and z from it in Å. band is at the one k-point, and gives each image's distance of the guest from its start in Å, and its energy in eV. Of the other bands, an unfinished one was usually stopped as too high, so its top is no saddle, and one to no well ends under 0.05 eV below its top. band's_warnings are the program's own codes. estimated_change_at_a_relaxed_volume_eV comes from the pressures and the bulk modulus, and isn't included in any value.", "lab_check": "This sort of host hasn't been checked. In metallic glasses, changes between guests in the main method's mean activation over the host's own atom missed those in measured activation energies of diffusion by 105% of their size.", "known_errors": "Sites differ, and one guest's barriers in one host scatter by a median 60% of their mean. A missed path leaves a barrier too high. Twice as many bowed paths from another seed moved 48 barriers by a mean of 0.000 eV (0.0% of their mean size). Going from the one k-point to the mesh moved 1309 barriers of voids and vacancies by a mean of 0.05 eV (5% of their mean size), and a 3×3×3 mesh then moved 16 voids' barriers by a mean of 0.02 eV (1% of their mean size). VASP's r²SCAN, on the same structures, differed from 23 barriers by a mean of 0.005 eV (0.5% of their mean size). The test of a top's order left 13 voids' barriers unchanged, 12 of them in metallic glasses. Three more, in trial cells of nitrides, gave no comparison, as the repeat found a lower start. No larger cell was tried.", "the_host": {"cells": "3 periodic cells with no surface, chosen from four or five for a low energy and no strong Bragg peak, though so small a cell can be partly ordered or demixed. Learned potentials quenched them from the melt (NEP89, under 1 GPa, at about 200 and 500 K/ps; PET-MAD-S 1.6 at about 300 K/ps), with springs to keep hot anions from pairing. The learned PET-MAD-S 1.6 annealed each briefly and kept whichever of 360 or more local disturbances, swaps of unlike atoms among them, lowered it, and r²SCAN relaxed it to about zero stress. Such a glass can still settle further, and a deposited film can be more porous, less pure or crystalline.", "atoms_in_a_cell": {"N": 56, "W": 56}, "in_r²SCAN_without_spin": {"density_g_cm3": 14.01, "one_cell's_rough_bulk_modulus_GPa": 280, "states_at_the_Fermi_level_per_eV_and_atom": 0.3, "mean_Bader_charges_e": {"N": -1.47, "W": 1.47}}}, "over_the_hops": {"on_W_sites": {"substitution_energy_eV": {"count": 3, "mean": {"r²SCAN": 2.47, "PBEsol": 2.75, "RPBE": 2.64}, "r²SCAN's_range": [1.73, 3.71], "r²SCAN's_standard_error": 0.62, "methods'_agreement_beyond_0.05_eV": {"on_each_member's_sign": {"agree": 3, "disagree": 0}, "on_each_pair's_order": {"agree": 2, "disagree": 0, "too_close_to_tell": 1}}}, "binding_to_the_vacancy_eV": null, "barrier_eV": {"count": 1, "mean": {"r²SCAN": 0.31, "PBEsol": 0.28, "RPBE": 0.28}, "methods'_agreement_beyond_0.05_eV": {"on_each_member's_sign": {"agree": 1, "disagree": 0}}}, "activation_over_the_host's_own_atom_eV": null}}, "hops": [{"hop": 1, "cell": 1, "between_sites_of": "W", "no_binding": "The host seems to have settled around this guest, and that gain would count as the guest's.", "no_substitution_energy": "The host seems to have settled around this guest, and that gain would count as the guest's.", "barrier_eV": {"r²SCAN": 0.31, "PBEsol": 0.28, "RPBE": 0.28}, "end_over_start_eV": {"r²SCAN": -0.61, "PBEsol": -0.56, "RPBE": -0.64}, "barrier_of_the_host's_own_atom_eV": {"r²SCAN": 0.86, "PBEsol": 0.86, "RPBE": 0.79}, "vacancy's_formation_energy_with_no_guest_eV": {"PBEsol": 2.28, "RPBE": 1.37}, "log10_of_the_hop's_rate_per_s": {"100 °C": {"r²SCAN": 8.7, "PBEsol": 9.1, "RPBE": 9.2, "spread": 0.5}, "400 °C": {"r²SCAN": 10.8, "PBEsol": 11.0, "RPBE": 11.1, "spread": 0.3}}, "in_r²SCAN": {"with_no_vacancy": {"distance_from_the_site_Å": 0.4, "neighbours": {"N": {"count": 7, "shortest_Å": 2.41, "mean_Å": 2.5}, "W": {"count": 12, "shortest_Å": 2.98, "mean_Å": 3.23}}, "charge_e": 0.65, "volume_Å³": 12.1, "moment_μB": 0.0}, "at_the_start": {"neighbours": {"N": {"count": 6, "shortest_Å": 2.39, "mean_Å": 2.56}, "W": {"count": 12, "shortest_Å": 2.85, "mean_Å": 3.28}}, "charge_e": 0.66, "volume_Å³": 12.9, "moment_μB": 0.0, "atoms_near": "N 1.21 -0.35 -2.03; N 0.03 -0.67 2.34; N -1.61 0.87 -1.62; N -1.93 -1.36 0.65; N 1.02 1.94 1.26; W 1.55 -1.79 1.60; W -2.85 0.54 0.12; W 2.69 -0.89 -0.88; W -0.17 0.18 -3.04; N -1.82 2.48 0.34; N -1.27 -1.71 -2.41; W 2.49 2.02 -0.36; W -0.86 2.79 -1.44; N 1.08 2.70 -1.47; N 1.85 -2.71 -0.18; W -1.80 0.13 2.77; W -0.72 2.59 1.95; W -1.23 -2.58 1.76; W 1.35 0.67 3.07"}, "at_the_top": {"neighbours": {"N": {"count": 6, "shortest_Å": 2.31, "mean_Å": 2.51}, "W": {"count": 11, "shortest_Å": 2.75, "mean_Å": 3.4}}, "charge_e": 0.69, "volume_Å³": 13.5, "moment_μB": 0.0}, "moving_most_across_the_top": "the guest", "at_the_end": {"neighbours": {"N": {"count": 6, "shortest_Å": 2.29, "mean_Å": 2.59}, "W": {"count": 12, "shortest_Å": 2.98, "mean_Å": 3.37}}, "charge_e": 0.69, "volume_Å³": 13.6, "moment_μB": 0.0}, "jump_Å": 2.23, "neighbours_left_behind": 10, "other_atoms_that_moved_over_1_Å": [], "band": [[0.0, 0.0], [0.1, 0.02], [0.4, 0.12], [0.7, 0.22], [0.9, 0.25], [1.1, 0.22], [1.4, 0.05], [1.6, -0.12], [1.8, -0.35], [2.1, -0.53], [2.2, -0.59]], "moved_with_spin": false, "rise_in_the_cell's_pressure_from_start_to_top_GPa": 0.02, "estimated_change_at_a_relaxed_volume_eV": {"barrier": 0.0}}}, {"hop": 2, "cell": 1, "between_sites_of": "W", "no_barrier": "From both sites the guest relaxed to within 1 Å of one place, so it makes no hop between them.", "no_binding": "The guest's places with and without the vacancy are 1.6 Å apart, so the difference between two sites might count as binding.", "substitution_energy_eV": {"r²SCAN": 1.98, "PBEsol": 2.22, "RPBE": 2.09}, "barrier_of_the_host's_own_atom_eV": {"r²SCAN": 0.85, "PBEsol": 0.78, "RPBE": 0.73}, "vacancy's_formation_energy_with_no_guest_eV": {"r²SCAN": 1.59, "PBEsol": 1.97, "RPBE": 1.27}, "in_r²SCAN": {"with_no_vacancy": {"distance_from_the_site_Å": 0.5, "neighbours": {"N": {"count": 6, "shortest_Å": 2.37, "mean_Å": 2.54}, "W": {"count": 14, "shortest_Å": 2.9, "mean_Å": 3.45}}, "charge_e": 0.67, "volume_Å³": 13.3, "moment_μB": 0.0}, "at_the_start": {"neighbours": {"N": {"count": 4, "shortest_Å": 2.28, "mean_Å": 2.46}, "W": {"count": 11, "shortest_Å": 3.06, "mean_Å": 3.51}}, "charge_e": 0.73, "volume_Å³": 14.9, "moment_μB": 0.0, "atoms_near": "N -0.14 -1.40 1.79; N -0.34 -1.54 -1.84; N -2.42 0.68 -0.15; N 1.99 0.69 1.60; W -0.57 0.03 -3.01; W 0.23 3.02 -0.91; W 1.09 2.43 1.72; W 2.81 1.54 -0.02; N -0.72 2.99 0.95; N -2.35 -2.36 -0.01; N 3.21 -0.48 -0.85; W -0.39 -3.16 1.21; N -0.06 2.22 -2.76; W -2.45 2.57 -0.05"}}}, {"hop": 3, "cell": 2, "between_sites_of": "W", "no_barrier": "From both sites the guest relaxed to within 1 Å of one place, so it makes no hop between them.", "no_binding": "The guest's places with and without the vacancy are 1.8 Å apart, so the difference between two sites would count as binding.", "doubts": ["At the start, the guest lies over 1 Å from its place in the hop of the host's own atom."], "substitution_energy_eV": {"r²SCAN": 1.73, "PBEsol": 1.95, "RPBE": 2.07}, "barrier_of_the_host's_own_atom_eV": {"r²SCAN": 1.75, "PBEsol": 1.77, "RPBE": 1.7}, "vacancy's_formation_energy_with_no_guest_eV": {"r²SCAN": 1.21, "PBEsol": 1.61, "RPBE": 0.85}, "in_r²SCAN": {"with_no_vacancy": {"distance_from_the_site_Å": 0.9, "neighbours": {"N": {"count": 8, "shortest_Å": 2.33, "mean_Å": 2.66}, "W": {"count": 9, "shortest_Å": 2.88, "mean_Å": 3.27}}, "charge_e": 0.71, "volume_Å³": 13.4, "moment_μB": 0.0}, "at_the_start": {"neighbours": {"N": {"count": 6, "shortest_Å": 2.5, "mean_Å": 2.81}, "W": {"count": 10, "shortest_Å": 3.19, "mean_Å": 3.66}}, "charge_e": 0.81, "volume_Å³": 17.0, "moment_μB": 0.0, "atoms_near": "N 2.05 1.38 0.35; N -1.98 0.52 1.75; N -1.56 -2.26 -0.03; N 0.81 -0.02 -2.66; N 2.58 -1.25 0.92; N -1.02 2.86 -0.57; W -2.34 -1.46 1.60; N -2.59 -0.06 -1.89; N 0.71 1.09 3.10; N -0.66 -2.00 -2.63; W 1.49 2.43 1.89; W -1.07 0.05 -3.33; W 1.53 -1.89 -2.54"}}}, {"hop": 4, "cell": 3, "between_sites_of": "W", "no_barrier": "From both sites the guest relaxed to within 1 Å of one place, so it makes no hop between them.", "no_binding": "The guest's places with and without the vacancy are 2.1 Å apart, so the difference between two sites would count as binding.", "doubts": ["At the start, the guest lies over 1 Å from its place in the hop of the host's own atom."], "substitution_energy_eV": {"r²SCAN": 3.71, "PBEsol": 4.08, "RPBE": 3.75}, "barrier_of_the_host's_own_atom_eV": {"r²SCAN": 1.4, "PBEsol": 1.37, "RPBE": 1.48}, "vacancy's_formation_energy_with_no_guest_eV": {"r²SCAN": 0.33, "PBEsol": 0.96, "RPBE": -0.12}, "in_r²SCAN": {"with_no_vacancy": {"distance_from_the_site_Å": 0.2, "neighbours": {"N": {"count": 5, "shortest_Å": 2.28, "mean_Å": 2.41}, "W": {"count": 14, "shortest_Å": 2.79, "mean_Å": 3.47}}, "charge_e": 0.65, "volume_Å³": 12.7, "moment_μB": 0.0}, "at_the_start": {"neighbours": {"N": {"count": 7, "shortest_Å": 2.4, "mean_Å": 2.59}, "W": {"count": 12, "shortest_Å": 3.1, "mean_Å": 3.52}}, "charge_e": 0.74, "volume_Å³": 14.3, "moment_μB": 0.0}}}], "run_times": ["r²SCAN relaxations and elastic bands in our DFT code, for a hop into a vacancy, 4 runs (111 atoms): 33 to 55 s each on one H200.", "searches for lower electronic states, and single points in r²SCAN, PBEsol and RPBE, in our DFT code, 5 runs (111 to 112 atoms): 30 to 101 s each on one H200.", "a search for paths on the learned potential PET-MAD-S 1.6, 4 runs (111 atoms): 127 to 585 s each on 4 vCPUs (AMD EPYC).", "r²SCAN relaxations and elastic bands in our DFT code, for a hop into a vacancy, 4 runs (111 atoms): 228 to 504 s each on 16 vCPUs (AMD EPYC, Intel Xeon).", "searches for lower electronic states, and single points in r²SCAN, PBEsol and RPBE, in our DFT code, 3 runs (111 to 112 atoms): 30 to 80 s each on one H100.", "r²SCAN relaxations in our DFT code, of a guest on the host's site, 4 runs (112 atoms): 178 to 285 s each on 8 vCPUs (AMD EPYC).", "searches for lower electronic states, and single points in r²SCAN, PBEsol and RPBE, in our DFT code, 7 runs (111 to 112 atoms): 616 to 1,916 s each on 16 vCPUs (AMD EPYC, AMD EPYC 9755, Intel Xeon).", "r²SCAN relaxation of an element's crystal in our DFT code, 2 runs (1 atoms): 8 to 9 s each on 8 vCPUs (AMD EPYC).", "PBEsol relaxation of an element's crystal in our DFT code, 2 runs (1 atoms): 7 s each on 8 vCPUs (AMD EPYC).", "RPBE relaxation of an element's crystal in our DFT code, 2 runs (1 atoms): 8 s each on 8 vCPUs (AMD EPYC)."]}